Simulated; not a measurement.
{"material": "ZnO with Li on 8.33% of the cation sites and B on 8.33% of the cation sites, stress-free", "series": ["ZnO with n Li on cation sites and n B on cation sites, in a cell of 48 formula units, stress-free: the number n changes", "ZnO with 4 Li on cation sites and 4 X on cation sites, in a cell of 48 formula units, stress-free: the element X changes"], "method": "Plane-wave PAW DFT in our DFT code, with static nuclei, in a neutral periodic cell of 48 formula units, Zn40Li4B4O48. Structures were searched with the learned potential PET-MAD, which also proposed the steps, and relaxed on r²SCAN+rVV10's forces at the k-point (¼, ¼, ¼). Values in r²SCAN, PBEsol and LDA are each relaxed again in that functional, on its own lattice, and HSE06's are single points on the r²SCAN+rVV10 structures. Energies, gaps and charges are taken on four k-points that include Γ, after a search for lower electronic states, which also tries spin in the main method, and in the others if the gap is narrow. A gap is between the last filled and the first empty level there, a defect's included. The smooth cutoff is centred at 570 eV, or 510 eV in HSE06. The cell's size and c/a are free, and it keeps its hexagonal shape. The cations are in one fixed quasi-random arrangement. Coordinations are Hoppe's effective ones, with their weighted bond lengths. The dopants' and vacancies' sites aren't searched again in the reversed state, so it can differ in energy. Uniform reversal is a climbing elastic band on which the columns of atoms along c are held in step. The atoms are otherwise free. A barrier is its top over the starting state. That top wasn't tested for a second unstable direction, so a lower way may lie beside it. The polarisation is half the charge that a reversal moves along c, by Berry phases. Those phases, and the images' and the reversed state's energies, are at (¼, ¼, ¼). The steepest slope is the field along c at which the band's own path would run downhill throughout. Nothing is relaxed in a field, so it only estimates the intrinsic coercive field. Real films switch by nuclei and moving walls, at lower fields. The free path holds no atoms, and its barrier depends on the cell's size. It was searched with PET-MAD, on which its way between the saddles rests. The other methods have only the saddle that is highest in the main one.", "known_errors": ["The checks against measurements give mean differences, for r²SCAN+rVV10 unless another method is named. Our marks were set beforehand. A value's is in brackets, and changes between compositions or stresses have to be within 50% of their size, with 80% going the right way.", "The polarisation, against the remanent one of AlScN, AlBN, AlYN, AlGdN, GaScN and ZnMgO films: 7% off on 15 values (mark 10%); the changes are 37% off; 6 of 6 go the right way. This met our marks.", "The steepest slope of a uniform reversal's energy against its polarisation, in stress-free cells, against alloy films' coercive fields: 4.0 times as large on 9 values (mark 50%). This missed our marks. In clamped AlScN it's 6 times. Films switch by nuclei and moving walls.", "That slope's relative changes, against those of coercive fields: the changes are 39% off; 12 of 14 go the right way. This met our marks.", "Barriers have no measured values. Other dopants weren't checked, nor the effects of vacancies.", "VASP's r²SCAN+rVV10 differs by 1% on 6 barriers (of 228 meV per formula unit on average).", "In undoped crystals, on 24 barriers (of 409 meV per formula unit on average), the differences from the RPA are 3% for r²SCAN+rVV10, 4% for r²SCAN, 8% for PBEsol, 4% for LDA and 2% for HSE06.", "The free path is searched twice, the second time harder, and the lower sound one is kept. ", "Our DFT code warns that the Berry phases' mesh is coarse, but 2×2×4 k-points changed 7 polarisations by 0.2% at most.", "Another quasi-random arrangement of the dopants changed 12 uniform barriers by 4% on average, and 19 meV per formula unit at most."], "starting_state": {"r²SCAN+rVV10": {"a_A": 3.19, "c_A": 5.088, "c_over_a": 1.595, "mean_u": 0.3757, "least_and_most_buckling_of_a_column_A": [0.53, 0.89], "volume_per_cation_site_A3": 22.42, "by_element": {"Zn": {"coordination": 3.8, "bond_A": 1.956, "bader_charge_e": 1.29}, "Li": {"coordination": 3.9, "bond_A": 1.939, "bader_charge_e": 0.89}, "B": {"coordination": 3.2, "bond_A": 1.42, "bader_charge_e": 2.41}, "O": {"coordination": 3.2, "bond_A": 1.808, "bader_charge_e": -1.35}}}, "gap_eV": {"r²SCAN+rVV10": 1.38, "HSE06": 2.68}}, "uniform_reversal": {"by the layered hexagonal structure": {"motion": "Each buckled layer flattens, and buckles the other way.", "barrier_meV_per_formula_unit": {"r²SCAN+rVV10": 150.0, "r²SCAN": 157.5, "PBEsol": 159.8, "LDA": 162.8, "HSE06": 170.7}, "polarisation_uC_per_cm2": {"r²SCAN+rVV10": 89.3, "r²SCAN": 88.6, "PBEsol": 89.4, "LDA": 92.3}, "steepest_slope_as_a_field_there_and_back_MV_per_cm": {"r²SCAN+rVV10": [15.8, 22.8], "r²SCAN": [18.1, 24.1], "PBEsol": [17.1, 23.6], "LDA": [18.2, 24.3]}, "reversed_state's_energy_meV_per_formula_unit": {"r²SCAN+rVV10": -3.7, "r²SCAN": -1.9, "PBEsol": -1.5, "LDA": -4.2}, "r²SCAN+rVV10": {"anions'_mean_travel_against_the_cations_A": 1.236, "effective_charge_of_an_anion_over_that_travel_e": -2.02, "images": {"charge_switched_uC_per_cm2": [0.0, 5.5, 14.0, 25.4, 41.7, 65.2, 92.8, 114.5, 137.2, 153.9, 165.2, 172.9, 178.5], "energy_meV_per_formula_unit": [0.0, 7.4, 25.9, 51.1, 83.3, 127.8, 150.1, 137.3, 99.3, 61.9, 26.7, 4.0, -3.7], "largest_force_left_eV_per_A": 0.04}}, "top": {"r²SCAN+rVV10": {"a_A": 3.347, "c_A": 4.484, "c_over_a": 1.34, "mean_u": 0.502, "least_and_most_buckling_of_a_column_A": [-0.03, 0.21], "volume_per_cation_site_A3": 21.75, "by_element": {"Zn": {"coordination": 4.1, "bond_A": 2.0, "bader_charge_e": 1.31}, "Li": {"coordination": 3.9, "bond_A": 1.967, "bader_charge_e": 0.89}, "B": {"coordination": 2.7, "bond_A": 1.37, "bader_charge_e": 2.39}, "O": {"coordination": 3.5, "bond_A": 1.859, "bader_charge_e": -1.36}}}, "gap_eV": {"r²SCAN+rVV10": 1.31, "HSE06": 2.52}}}}, "lowest_free_path_found": {"search": "PET-MAD relaxed 10 paths, towards 1 reversed state. The one that was kept, by its r²SCAN+rVV10 top, began as the route by the layered hexagonal structure, taken by single columns. It has 15 high summits in PET-MAD, of which r²SCAN+rVV10 refined 1.", "barrier_meV_per_formula_unit": {"r²SCAN+rVV10": 60.7, "r²SCAN": 57.8, "HSE06": 56.0}, "r²SCAN+rVV10": {"barrier_eV_per_cell": 2.91, "barrier_over_the_lowest_uniform_one": 0.4, "columns_at_the_top": {"under a fifth of the way": 2, "on their way": 2, "over four fifths of the way": 20}}, "top": {"r²SCAN+rVV10": {"a_A": 3.187, "c_A": 5.166, "c_over_a": 1.621, "mean_u": 0.5838, "least_and_most_buckling_of_a_column_A": [-0.79, 0.89], "volume_per_cation_site_A3": 22.71, "by_element": {"Zn": {"coordination": 3.8, "bond_A": 1.955, "bader_charge_e": 1.29}, "Li": {"coordination": 3.6, "bond_A": 1.903, "bader_charge_e": 0.89}, "B": {"coordination": 2.9, "bond_A": 1.393, "bader_charge_e": 2.4}, "O": {"coordination": 3.2, "bond_A": 1.812, "bader_charge_e": -1.35}}}, "gap_eV": {"r²SCAN+rVV10": 1.35, "HSE06": 2.65}}}, "changes": {"from": "ZnO, stress-free", "the barrier to uniform reversal by the layered hexagonal structure, in meV per formula unit": {"r²SCAN+rVV10": 42.4, "r²SCAN": 38.7, "PBEsol": 38.1, "LDA": 38.4, "HSE06": 39.5, "methods_agree_on_the_sign": "yes"}, "the barrier on the lowest free path found, in meV per formula unit": {"r²SCAN+rVV10": -6.2, "r²SCAN": -4.1, "HSE06": 0.3, "methods_agree_on_the_sign": "too close to tell among these, but there is no value in PBEsol and LDA"}, "the polarisation that reverses by the layered hexagonal structure, in μC/cm²": {"r²SCAN+rVV10": 3.9, "r²SCAN": 3.7, "PBEsol": 3.8, "LDA": 4.0, "methods_agree_on_the_sign": "yes"}}, "r²SCAN+rVV10_structure_at_the_top_by_the_layered_hexagonal_structure": {"cell_A": [[10.041, 0.0, 0.0], [0.0, 11.594, 0.0], [0.0, 0.0, 8.967]], "fractional_positions": {"Zn": "0.0014 0.9966 0.9712; 0.1691 0.2535 0.9701; 0.0173 0.1636 0.2221; 0.1915 0.4319 0.2193; 0.0031 0.9944 0.4635; 0.1743 0.2611 0.4682; 0.0020 0.1628 0.7147; 0.1669 0.4161 0.7214; 0.0005 0.5054 0.9543; 0.1688 0.7504 0.9493; 0.0098 0.6671 0.2189; 0.1779 0.9095 0.2280; 0.0063 0.5007 0.4805; 0.1790 0.7376 0.4803; 0.9951 0.6742 0.7128; 0.1717 0.9173 0.7056; 0.3375 0.0010 0.9731; 0.4983 0.2596 0.9646; 0.3388 0.1717 0.2297; 0.4821 0.4471 0.2199; 0.4919 0.2702 0.4763; 0.3375 0.1660 0.7082; 0.3369 0.5083 0.9255; 0.4931 0.7480 0.9599; 0.4885 0.9063 0.2208; 0.4874 0.7380 0.4721; 0.4959 0.9149 0.7137; 0.8312 0.2482 0.9589; 0.6417 0.1703 0.2164; 0.6529 0.0006 0.4630; 0.8313 0.2513 0.4768; 0.6586 0.1667 0.7209; 0.8303 0.4159 0.7188; 0.6663 0.4973 0.9529; 0.8227 0.7530 0.9625; 0.8227 0.9343 0.2107; 0.6545 0.4975 0.4875; 0.8231 0.7510 0.4721; 0.6565 0.6659 0.7180; 0.8262 0.9221 0.7223", "Li": "0.3346 0.9995 0.4616; 0.5002 0.4164 0.7315; 0.3329 0.6691 0.7186; 0.6575 0.0011 0.9737", "B": "0.3252 0.6701 0.2168; 0.3364 0.5070 0.5228; 0.8964 0.3907 0.2160; 0.7107 0.6322 0.2180", "O": "0.0032 0.9963 0.2227; 0.1715 0.2673 0.2272; 0.0022 0.1706 0.4577; 0.2002 0.4418 0.4661; 0.9987 0.9979 0.7174; 0.1628 0.2518 0.7165; 0.0009 0.1681 0.9846; 0.1694 0.4243 0.9731; 0.9807 0.4751 0.2235; 0.2004 0.7286 0.2247; 0.9966 0.6668 0.4370; 0.1687 0.9055 0.4600; 0.0019 0.5066 0.7163; 0.1592 0.7500 0.7110; 0.9965 0.6699 0.0003; 0.1657 0.9129 0.9794; 0.3308 0.0082 0.2111; 0.4925 0.2778 0.2327; 0.3344 0.1702 0.4724; 0.4573 0.4473 0.4590; 0.3322 0.0015 0.7311; 0.5013 0.2579 0.7146; 0.3346 0.1732 0.9712; 0.4945 0.4266 0.9830; 0.3240 0.5498 0.2099; 0.4422 0.7309 0.2264; 0.3293 0.6287 0.4931; 0.4920 0.9058 0.4572; 0.3354 0.4897 0.6920; 0.4946 0.7511 0.7113; 0.3282 0.6676 0.9384; 0.5013 0.9111 0.9830; 0.6534 0.0043 0.2312; 0.8499 0.2879 0.2205; 0.6621 0.1778 0.4531; 0.8338 0.4205 0.4786; 0.6622 0.0031 0.7086; 0.8334 0.2453 0.7216; 0.6640 0.1739 0.9893; 0.8376 0.4182 0.9634; 0.6645 0.5289 0.2243; 0.7943 0.7172 0.2191; 0.6627 0.6633 0.4770; 0.8303 0.9154 0.4545; 0.6616 0.4955 0.7183; 0.8306 0.7526 0.7208; 0.6622 0.6635 0.9647; 0.8305 0.9169 0.9836"}}, "notes_on_the_results": {"doubts": ["In PBEsol and LDA no saddle was found near the free path's top, so it has no value there."]}, "run_times": ["one route's r²SCAN+rVV10 relaxations and elastic bands in our DFT code, with starts and steps from PET-MAD (96 atoms): 732 s on 8 vCPUs (AMD EPYC 9755).", "a search for paths with PET-MAD, and its r²SCAN+rVV10 saddles in our DFT code, 2 runs (96 atoms): 2,804 to 6,181 s each on 16 vCPUs (AMD EPYC 9755, Intel Xeon 6975P-C).", "r²SCAN+rVV10 single points in our DFT code, with a search for lower electronic states and Bader charges (96 atoms): 568 s on 8 vCPUs (AMD EPYC 9755).", "the phases, bands and saddle relaxed again in r²SCAN, in our DFT code, with steps from PET-MAD (96 atoms): 585 s on 8 vCPUs (AMD EPYC 9755).", "r²SCAN single points in our DFT code, with a search for lower electronic states (96 atoms): 161 s on 8 vCPUs (AMD EPYC 9755).", "the phases, bands and saddle relaxed again in PBEsol, in our DFT code, with steps from PET-MAD (96 atoms): 957 s on 8 vCPUs (AMD EPYC 9755).", "PBEsol single points in our DFT code, with a search for lower electronic states (96 atoms): 86 s on 8 vCPUs (AMD EPYC 9755).", "the phases, bands and saddle relaxed again in LDA, in our DFT code, with steps from PET-MAD (96 atoms): 654 s on 8 vCPUs (AMD EPYC 9755).", "LDA single points in our DFT code, with a search for lower electronic states (96 atoms): 84 s on 8 vCPUs (AMD EPYC 9755).", "HSE06 single points in our DFT code, with a search for lower electronic states (96 atoms): 40 s on one H100.", "r²SCAN+rVV10 single points in our DFT code, with a search for lower electronic states and Berry phases (96 atoms): 195 s on 8 vCPUs (AMD EPYC 9755).", "r²SCAN single points in our DFT code, with a search for lower electronic states and Berry phases (96 atoms): 173 s on 8 vCPUs (AMD EPYC 9755).", "PBEsol single points in our DFT code, with a search for lower electronic states and Berry phases (96 atoms): 214 s on 8 vCPUs (AMD EPYC 9755).", "LDA single points in our DFT code, with a search for lower electronic states and Berry phases (96 atoms): 160 s on 8 vCPUs (AMD EPYC 9755)."]}